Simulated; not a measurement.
{"formula": "Y2Si2O7", "space_group": "P-1", "property": "lattice thermal conductivity", "of": {"temperature_K": 600}, "method": {"name": "the phonons' Boltzmann equation with three-phonon, four-phonon and isotope scattering, and wave-like tunnelling between branches, on forces from r²SCAN", "program": "The DFT code, phono3py 4.13 and FourPhonon 1.3, with our own scripts for the force constants", "known_error": "In our test of r²SCAN near 300 K on 7 crystals with such strongly damped phonons, it was typically a factor of 1.4 from the measured value, and mostly too low."}, "notes": ["The conductivity is a mean over directions, for the perfect lattice as it is at 0 K, whether or not that survives to this temperature.", "The force constants were fitted to the forces in 142 randomly displaced supercells, with Born charges found by perturbation theory with r²SCAN.", "The strongest bonds set the cubic forces' share, which says little of a loosely held atom.", "The carriers' medians are weighted by the heat that each mode carries, and that of the free path needn't be the product of the other two. These medians follow whichever modes still carry the heat, so more scattering can raise them.", "Branches are counted from the lowest at each wavevector.", "The phonons' mesh has 75 wavevectors, and a listed mode's share of the heat is that of all its equivalent wavevectors together. The modes nearest Γ also stand for the longer waves that the mesh misses, so their shares, and those of the lowest frequencies, depend on the mesh. The four-phonon rates are sampled at random, so the lifetime and share of a mode that is scattered mostly that way can be far off.", "Tunnelling between branches is in the conductivity, and is left out of the shares of the heat and of the medians.", "An element's sites are numbered in the order in which the structure lists them.", "Wavevectors q are in the reciprocal axes of the conventional cell.", "The remaining notes are on the crystal's structure and ground state.", "A real form can lie above another if it is made at high pressure or temperature. DFT can also misrank two forms, as r²SCAN puts rutile above anatase, and hcp Co above bcc.", "The gap in r²SCAN is typically 20 to 30% too narrow, by our tests."], "caution": "Some of these results are doubtful; see the notes after them.", "structure": {"cell": {"a": 6.608, "b": 6.637, "c": 12.031, "alpha": 94.32, "beta": 91.03, "gamma": 91.83}, "sites": [["Y", "2i", 0.0496, 0.328, 0.1155], ["Y", "2i", 0.1168, 0.0909, 0.3584], ["Y", "2i", 0.3278, 0.8264, 0.1086], ["Y", "2i", 0.3693, 0.219, 0.6332], ["Si", "2i", 0.1442, 0.6262, 0.3808], ["Si", "2i", 0.1549, 0.1486, 0.8844], ["Si", "2i", 0.3775, 0.7251, 0.5947], ["Si", "2i", 0.4882, 0.6659, 0.8247], ["O", "2i", -0.0001, 0.6671, 0.0816], ["O", "2i", 0.0026, 0.9858, 0.8145], ["O", "2i", 0.0372, 0.2283, 0.5753], ["O", "2i", 0.0738, 0.4176, 0.3122], ["O", "2i", 0.2274, 0.9041, 0.6233], ["O", "2i", 0.2318, 0.0841, 0.0041], ["O", "2i", 0.288, 0.7811, 0.3136], ["O", "2i", 0.2863, 0.5741, 0.4897], ["O", "2i", 0.3003, 0.7058, 0.9057], ["O", "2i", 0.3478, 0.212, 0.8141], ["O", "2i", 0.3548, 0.488, 0.1261], ["O", "2i", 0.3823, 0.1373, 0.2114], ["O", "2i", 0.402, 0.569, 0.6947], ["O", "2i", 0.4142, 0.1732, 0.447]], "relaxed_in": "r²SCAN", "starting_structure": "a measured one from the Crystallography Open Database"}, "values": {"conductivity_W_per_m_K": 1.5, "conductivity_by_axis_W_per_m_K": {"a": 1.6, "b": 1.5, "c": 1.4}, "principal_conductivities_W_per_m_K": [1.3, 1.5, 1.7], "isotopically_pure_conductivity_W_per_m_K": 1.5, "conductivity_in_100_nm_grains_W_per_m_K": 1.5, "conductivity_by_axis_within_one_100_nm_grain_W_per_m_K": {"a": 1.5, "b": 1.5, "c": 1.4}, "frequency_below_which_heat_is_carried_in_100_nm_grains_cm-1": {"50%": 85, "90%": 345}, "percent_of_heat_by_the_lowest_three_branches_in_100_nm_grains": 44, "lattice_thermal_diffusivity_mm2_per_s": 0.49, "isochoric_heat_capacity_MJ_per_m3_K": 3.06, "heat_carriers": {"median_free_path_nm": 3.2, "median_speed_km_per_s": 2.6, "median_lifetime_ps": 1.2, "percent_of_heat_capacity_that_carries_half_the_heat": 0.98}, "frequency_below_which_heat_is_carried_cm-1": {"50%": 80, "90%": 320}, "percent_of_heat_by_frequency_cm-1": {"0 to 100": 61, "100 to 200": 22, "200 to 300": 6, "300 to 400": 2, "400 to 500": 2, "500 to 600": 3, "over 600": 4}, "percent_of_heat_by_branch": {"1": 18, "2": 26, "3": 4, "4": 4, "5": 4, "6": 2, "7 to 132": 42}, "modes_that_carry_the_most_heat": [{"branch": 2, "at": "q = (0, 1/5, 0)", "equivalent_wavevectors": 2, "frequency_cm-1": 36, "speed_km_per_s": 3.3, "lifetime_ps": 8.8, "percent_of_heat": 5.6}, {"branch": 2, "at": "q = (1/5, 0, 0)", "equivalent_wavevectors": 2, "frequency_cm-1": 37, "speed_km_per_s": 3.5, "lifetime_ps": 7.9, "percent_of_heat": 5.5}, {"branch": 2, "at": "q = (0, 0, 1/3)", "equivalent_wavevectors": 2, "frequency_cm-1": 34, "speed_km_per_s": 3.4, "lifetime_ps": 7.0, "percent_of_heat": 4.4}, {"branch": 9, "at": "q = (1/5, 0, 1/3)", "equivalent_wavevectors": 2, "frequency_cm-1": 105, "speed_km_per_s": 6.3, "lifetime_ps": 1.8, "percent_of_heat": 3.5}, {"branch": 1, "at": "q = (0, 1/5, 0)", "equivalent_wavevectors": 2, "frequency_cm-1": 30, "speed_km_per_s": 3.2, "lifetime_ps": 5.4, "percent_of_heat": 3.2}, {"branch": 1, "at": "q = (1/5, 0, 0)", "equivalent_wavevectors": 2, "frequency_cm-1": 33, "speed_km_per_s": 3.0, "lifetime_ps": 3.7, "percent_of_heat": 2.0}, {"branch": 2, "at": "q = (0, 1/5, −1/3)", "equivalent_wavevectors": 2, "frequency_cm-1": 56, "speed_km_per_s": 4.1, "lifetime_ps": 2.2, "percent_of_heat": 1.9}, {"branch": 1, "at": "q = (1/5, −1/5, 0)", "equivalent_wavevectors": 2, "frequency_cm-1": 44, "speed_km_per_s": 3.3, "lifetime_ps": 2.7, "percent_of_heat": 1.5}], "heat_capacity_weighted_anharmonic_linewidth_percent_of_frequency": 4.4, "cubic_forces_at_classical_thermal_displacements_percent_of_harmonic": 19, "four_phonon_percent_of_heat_carrying_phonons_scattering": 18, "tunnelling_percent_of_conductivity": 54}, "ground_state": {"method": "r²SCAN", "program": "dft", "energy_above_hull_meV_per_atom": 7, "magnetic_order": "none"}, "notes_on_the_results": {"notes": ["The direction of the lowest principal value lies 31° from c.", "The conductivity would be 11% higher without four-phonon scattering, and unchanged in the relaxation-time approximation.", "Our own correction for the longest sound waves, which phono3py's mesh samples poorly, gives 8% of the conductivity.", "The grains' walls are taken to scatter every phonon. The conductivity in grains includes 0.81 W/(m K) of tunnelling, which was calculated again with the walls' scattering added to the modes' widths. The values by axis within one grain include tunnelling.", "Tunnelling isn't calculated again for the mean values without four-phonon scattering and with one isotope of each element, but is held at 0.81 W/(m K).", "By the fitted force constants, the lowest optical mode at Γ is 55 cm⁻¹, moving the atoms mostly along b, with 71% of its kinetic energy on Y (50% on Y4 and 13% on Y2) and 20% on O; and the lowest mode of the waves that double the cell, at q = (0, 0, 1/2), is 21 cm⁻¹, with 61% of its kinetic energy on Y (24% on Y4 and 16% on Y3), 26% on O and 12% on Si. Under 40 cm⁻¹ the fit can be off by tens of cm⁻¹, and can hide a weak instability. A mode can be low because its atoms are heavy, so these shares needn't show which atom is held most loosely.", "At 600 K its phonons are strongly damped. Heat then also shifts their frequencies, which is left out, and can change the value by a third or more.", "A separate calculation of its harmonic spectrum, by frozen waves, found no imaginary mode at its own wavevectors.", "The remaining notes are on the crystal's structure and ground state.", "The crystal lies 7 meV per atom above another structure of this formula, a measured one (COD 2013549) in space group C2/m."]}, "run_times": {"this_property": ["Drawing of randomly displaced supercells: 17 s on 4 vCPUs (AMD EPYC).", "r²SCAN single point, 61 runs: from 6 s (132 atoms, 2 k-points) to 67 s (220 atoms, 6 k-points) on 16 vCPUs, summing to 21 min.", "r²SCAN single point, 77 runs: from 14 s (132 atoms, 2 k-points) to 3.8 min (176 atoms, 2 k-points) on 4 vCPUs, summing to 83 min.", "r²SCAN single point, 8 runs (220 atoms, 2 k-points): 3 to 4 s each on one H100 GPU, summing to 27 s.", "r²SCAN DFPT permittivity and Born charges with their ground state (44 atoms, 18 k-points, further k-points of its own for the field's response): 43 s on 16 vCPUs (AMD EPYC).", "phono3py and FourPhonon, phonon Boltzmann transport with three-phonon scattering and randomly sampled four-phonon processes, after a fit of force constants to given forces (44 atoms, 75 three-phonon q-points): 1.7 h on 16 vCPUs (Intel Xeon).", "Together these used 38 vCPU-hours and 27 s of an H100."]}}